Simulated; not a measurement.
{"formula": "BaRh12Si6", "space_group": "R-3m", "property": "relaxed structure and formation energy", "method": {"name": "r²SCAN", "program": "dft", "known_error": "On alloys and other crystals with few anions or none in our tests, it missed measured formation enthalpies by 0.05 eV per atom and volumes by 1.5% on average. Its competing phases and elements may have used any of our builds. Put on one zero, their energies agreed within 0.13 meV per atom in nine of ten, but about one magnetic run in fifty ended in another state."}, "notes": ["A learned potential took the relaxation's first steps, and DFT finished it. No distortion of lower symmetry was looked for, except any that an order of spins or orbitals brings, so the crystal may be unstable against one.", "The hull is built from a list of measured and predicted phases of these elements, in the same method. Most of those were relaxed by a learned potential and then loosely by DFT, which in a few left the potential's cell as it was.", "In our tests the cohesive energies of 22 transition metals missed by 0.4 eV per atom on average, and a compound carries its elements' errors in proportion.", "The states at the Fermi level are averaged over about 0.1 eV.", "A label such as Rh1 counts that element's sites, in the structure's order.", "The formation energy is relative to bcc Ba, fcc Rh and diamond Si.", "Our list of phases has no other structure of this formula, so none was compared."], "structure": {"cell": {"a": 11.049, "c": 8.295}, "sites": [["Ba", "3a", 0, 0, 0], ["Rh", "18g", 0.3667, 0, 0.5], ["Rh", "18h", 0.0871, 0.9129, 0.3632], ["Si", "18h", 0.1446, 0.8554, 0.6154]], "relaxed_in": "r²SCAN", "before_relaxation": {"source": "a calculated one from the Alexandria database", "space_group": "R-3m", "cell": {"a": 11.128, "c": 8.372}, "sites": [["Ba", "3a", 0, 0, 0], ["Rh", "18g", 0.3673, 0, 0.5], ["Rh", "18h", 0.0869, 0.9131, 0.3619], ["Si", "18h", 0.145, 0.855, 0.6141]]}}, "values": {"formation_energy_eV_per_atom": -0.774, "energy_above_hull_meV_per_atom": 0, "cohesive_energy_eV_per_atom": 5.79, "band_gap_eV": 0.0, "states_at_fermi_level_per_eV_per_atom": 0.51, "unenhanced_sommerfeld_coefficient_mJ_per_K2_per_mol_of_atoms": 1.2, "density_g_per_cm3": 8.75, "volume_Å3_per_atom": 15.38, "magnetic_order": "none", "dimensions_of_bonding": 3, "is_polar": false, "nearest_neighbours_Å": {"Rh–Si": 2.36, "Ba–Rh": 3.44}, "neighbours": {"Ba": "18 Rh (6 at 3.44 and 12 at 3.78 Å) and 6 Si at 3.64 Å [6 more Si at 4.22 Å]", "Rh1": "4 Si (2 at 2.36 and 2 at 2.37 Å), 7 Rh at 2.84 to 2.96 Å and 2 Ba at 3.78 Å", "Rh2": "3 Si (1 at 2.36 and 2 at 2.42 Å), 9 Rh at 2.82 to 3.09 Å and 1 Ba at 3.44 Å [1 more Si at 3.24 Å]", "Si": "7 Rh (3 at 2.36, 2 at 2.37 and 2 at 2.42 Å), 2 Si at 3.37 Å and 1 Ba at 3.64 Å [1 more Rh at 3.24 Å]"}, "lowest_mixture_of_other_formulas": [{"formula": "Rh2Si", "space_group": "Pnma", "share_of_atoms": 0.632, "formation_energy_eV_per_atom": -0.748, "structure_is_from": "the Materials Project"}, {"formula": "BaRh3Si2", "space_group": "Imma", "share_of_atoms": 0.316, "formation_energy_eV_per_atom": -0.876, "structure_is_by_analogy": true}, {"formula": "Rh", "share_of_atoms": 0.053}], "energy_above_that_mixture_meV_per_atom": -24}, "notes_on_the_results": {"notes": ["The relaxed crystal is itself among the listed phases, one from Alexandria.", "No lower state came from starting with parallel or opposed spins."]}, "run_times": {"relaxation_and_ground_state": ["The learned potential PET-MAD, first guess at the structure, which DFT may not use (19 atoms): 12 s on 4 vCPUs (Intel Xeon).", "r²SCAN single point, 10 runs: from 12 s (19 atoms, 5×5×5 k-mesh, light settings) to 2.2 min (38 atoms, 80 k-points, spin-polarised, light settings) on 4 vCPUs (Intel Xeon), summing to 7.5 min.", "r²SCAN single point (19 atoms, 5×5×5 k-mesh, spin-polarised, light settings): 3 s on one H100 GPU.", "r²SCAN single point (38 atoms, 80 k-points, spin-polarised, light settings): 21 s on 16 vCPUs (AMD EPYC).", "r²SCAN relaxation (19 atoms, 175 k-points, 6 steps): 26 s on 4 vCPUs (Intel Xeon 6975P-C).", "r²SCAN single point with band energies (19 atoms, 180 k-points, bands at 94 k-points): 70 s on 4 vCPUs (Intel Xeon 6975P-C).", "Together these used 43 vCPU-minutes and 3 s of an H100."]}}